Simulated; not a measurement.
{"formula": "La6Ge2Si", "space_group": "Immm", "property": "plasma frequency and Fermi velocity", "method": {"name": "r²SCAN", "program": "The DFT code and BoltzTraP2 26.3.1", "known_error": "In our tests on 28 metals, its plasma frequencies missed the measured ones by 13% in the median and were mostly too high, most of all in the magnets Fe and FeSn, at 1.7 and 2.6 times the measured."}, "notes": ["BoltzTraP2 interpolated the bands from 1245 irreducible k-points. The sums over the Fermi surface are at 300 K, without spin–orbit coupling. The plasma frequency is Drude's, unscreened. All electrons are taken to have one mean free path λ, which isn't calculated. Correlations that make electrons heavier are left out."], "values": {"plasma_frequency_eV": 1.29, "rms_fermi_velocity_1e5_m_per_s": 1.67, "resistivity_times_mean_free_path_1e-16_ohm_m2": 54.9, "lowest_plasma_frequency_eV": 1.17, "highest_plasma_frequency_eV": 1.39, "resistivity_times_mean_free_path_along_best_axis_1e-16_ohm_m2": 48.4, "resistivity_times_mean_free_path_along_worst_axis_1e-16_ohm_m2": 69.6}, "structure": {"cell": {"a": 9.859, "b": 10.417, "c": 10.519}, "sites": [["La", "8l", 0, 0.3057, 0.2539], ["La", "8m", 0.2184, 0, 0.1724], ["La", "8n", 0.2602, 0.3246, 0], ["Ge", "4g", 0, 0.1294, 0], ["Ge", "4i", 0, 0, 0.382], ["Si", "2b", 0, 0.5, 0.5], ["Si", "2d", 0.5, 0, 0.5]], "relaxed_in": "r²SCAN", "starting_structure": "a calculated one from the Alexandria database"}, "ground_state": {"method": "r²SCAN", "program": "dft", "energy_above_hull_meV_per_atom": 96, "magnetic_order": "none"}, "notes_on_the_results": {"notes": ["The plasma frequency is 1.39 eV along c, 1.31 along b and 1.17 along a, with a root mean square of 1.29. On their own k-mesh, these sums have 0.69 states per eV and atom at the Fermi level.", "The resistivity times λ is 48.4 × 10⁻¹⁶ Ω m² along c, 50.9 along b and 69.6 along a, with a harmonic mean of 54.9."]}, "run_times": {"this_property": ["r²SCAN single point with band energies, 9 runs (18 atoms, 96 k-points): from 18 s (bands at 38 k-points) to 2.3 min (bands at 1,245 k-points) on 16 vCPUs (AMD EPYC), summing to 8.8 min.", "BoltzTraP2, band interpolation and Boltzmann transport, 5 runs (18 atoms, 11 bands): from 3 s (38 irreducible k-points) to 10 s (1,245 irreducible k-points) on 4 vCPUs (Intel Xeon), summing to 22 s.", "Together these used 2.4 vCPU-hours."]}}